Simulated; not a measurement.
{"formula": "ZnMoTeO6", "space_group": "P2_12_12", "property": "Seebeck coefficient against doping and temperature", "of": {"carriers": "electrons"}, "method": {"name": "Boltzmann equation at a constant relaxation time, on HSE06's bands with spin–orbit coupling, as our own script fitted them to its levels and r²SCAN's", "program": "The DFT code and BoltzTraP2 26.3.1", "known_error": "In our only tests with gaps over 1 eV in r²SCAN, on three oxides and TiCoSb, whose gaps reach 2.2 eV, it fell short of all 14 measured coefficients, typically by a third. Our checks add no k-points between the lines that a note describes, so a value can occasionally be off by several times what they show, above all where many bands cross near an edge, as in a supercell."}, "notes": ["Each mass is that of one parabolic band with as many electrons and the same conductivity or Seebeck coefficient.", "While one sign of carrier conducts, the coefficient depends on how the relaxation time changes with energy, and not on its length. The second set of values has scattering in proportion to the density of states, which in doped crystals missed measurements by more, nearly always falling short, and sometimes had the wrong sign.", "Doping only moves the Fermi level in the static crystal's bands, which is crude at 10²¹ per cm³. Phonon drag and polarons are left out, and whether the crystal can be so doped or so heated isn't calculated.", "The remaining notes are on the crystal's structure and ground state.", "In a wide-gap oxide of Ti, V, Nb, Ta, Mo or W, the gap in r²SCAN+rVV10 is typically 0 to 15% below the measured edge of absorption, by our tests."], "caution": "Some of these results are doubtful; see the notes after them.", "structure": {"cell": {"a": 5.019, "b": 5.241, "c": 8.812}, "sites": [["Zn", "2a", 0, 0, 0.0237], ["Mo", "2b", 0, 0.5, 0.6892], ["Te", "2b", 0, 0.5, 0.2478], ["O", "4c", 0.1523, 0.2845, 0.5721], ["O", "4c", 0.2238, 0.6745, 0.1072], ["O", "4c", 0.2367, 0.1772, 0.2068]], "relaxed_in": "r²SCAN+rVV10", "starting_structure": "a measured one from the Crystallography Open Database"}, "values": {"net_doping_per_cm3": [1e+18, 1e+19, 1e+20, 1e+21], "seebeck_coefficient_microvolt_per_K": {"300 K": [-635, -438, -247, -90], "600 K": [-730, -532, -336, -154], "900 K": [-777, -578, -381, -188]}, "seebeck_coefficient_with_scattering_by_density_of_states_microvolt_per_K": {"300 K": [-562, -366, -187, -46], "600 K": [-666, -468, -274, -100], "900 K": [-720, -521, -325, -139]}, "seebeck_coefficient_by_axis_microvolt_per_K": {"a": {"300 K": [-633, -436, -245, -82], "600 K": [-722, -524, -327, -144], "900 K": [-768, -569, -372, -180]}, "b": {"300 K": [-648, -450, -257, -101], "600 K": [-744, -546, -350, -166], "900 K": [-788, -590, -392, -198]}, "c": {"300 K": [-567, -370, -182, -90], "600 K": [-688, -490, -298, -141], "900 K": [-754, -556, -360, -179]}}, "conductivity_over_relaxation_time_1e18_per_ohm_m_s": {"300 K": [0.017, 0.17, 1.7, 16], "600 K": [0.016, 0.16, 1.6, 15], "900 K": [0.014, 0.14, 1.4, 13]}, "conductivity_over_relaxation_time_by_axis_1e18_per_ohm_m_s": {"a": {"300 K": [0.029, 0.29, 2.9, 26], "600 K": [0.026, 0.26, 2.6, 23], "900 K": [0.022, 0.22, 2.2, 20]}, "b": {"300 K": [0.02, 0.2, 2.0, 21], "600 K": [0.02, 0.2, 2.0, 20], "900 K": [0.019, 0.19, 1.9, 19]}, "c": {"300 K": [0.0026, 0.026, 0.22, 1.2], "600 K": [0.0015, 0.015, 0.15, 1.1], "900 K": [0.0012, 0.012, 0.12, 1.0]}}, "fermi_level_above_the_conduction_band_bottom_eV": {"300 K": [-0.12, -0.06, 0.01, 0.12], "600 K": [-0.3, -0.18, -0.06, 0.09], "900 K": [-0.51, -0.33, -0.15, 0.05]}, "conductivity_mass_in_electron_masses": {"300 K": [1.6, 1.6, 1.7, 1.7], "600 K": [1.8, 1.8, 1.8, 1.9], "900 K": [2.0, 2.0, 2.0, 2.1]}, "seebeck_mass_in_electron_masses": {"300 K": [3.0, 3.0, 3.1, 3.2], "600 K": [3.1, 3.1, 3.1, 3.2], "900 K": [3.0, 3.0, 3.0, 2.9]}, "highest_power_factor_over_relaxation_time_1e10_W_per_m_K2_s": {"300 K": 14, "600 K": 35, "900 K": 47}, "doping_at_that_power_factor_per_cm3": {"300 K": 4e+20, "600 K": 1e+21, "900 K": 1e+21}, "seebeck_coefficient_at_that_power_factor_microvolt_per_K": {"300 K": -136, "600 K": -154, "900 K": -188}, "gap_of_these_bands_eV": 4.1}, "ground_state": {"method": "r²SCAN+rVV10", "program": "dft", "energy_above_hull_meV_per_atom": 13, "magnetic_order": "none"}, "notes_on_the_results": {"notes": ["The bands are r²SCAN's, corrected by a fit to HSE06's own levels at 50 k-points. Near the edges the fit misses a point that is left out of it by about 15 meV, on average.", "The bands have a gap of 4.10 eV, against a gap of 3.24 eV in r²SCAN with spin–orbit coupling.", "Within 0.3 eV of their bottom, the conduction bands have minima at the zone-boundary point k = (0.5, 0, 0.5) (one valley), at the zone-boundary point k = (0.5, 0, 0.5) (one valley, 0.03 eV higher), at the zone-boundary point k = (0, 0.5, 0.5) (one valley, 0.11 eV higher) and at the zone-boundary point k = (0, 0.5, 0.5) (one valley, 0.14 eV higher). Here k is in the reciprocal axes of the conventional cell. Valleys with a barrier of under 15 meV between them count as one. Where two bands cross, the interpolation can make the crossing look like a valley.", "The sums count the calculated bands' states within 1.2 eV of the band edges, with BoltzTraP2's limit on the Fermi function's argument (fd._FD_XMAX) set to 60. For the second set, our script finds the mean squared velocity at each energy in bins of 0.005 meV, on up to eight randomly shifted k-meshes.", "BoltzTraP2 interpolated the bands from 538 k-points that symmetry leaves distinct, and misses further points near the edges by about 1 meV. The crystal's lattice planes lie up to 8.8 Å apart, so each k-point near a band edge was put on a line of 12 across the zone, at right angles to those planes. As a check, the sums were repeated with lines of half as many, and with a Fourier series that is smoother from one line to the next, each time with other random shifts. That changes the given tables of Seebeck coefficients and conductivities by 4% or less, with a coefficient's size taken as at least 86 μV/K and at most 500.", "The values without an axis are for grains of all orientations side by side. It can conduct under 5% as well along c as it does at best, so the coefficient there is of little use.", "The highest power factor is sought among the dopings of 10¹⁷ to 10²¹ per cm³ that give the coefficient the carriers' own sign, and leave the Fermi level within 0.5 eV of the gap. At 600 and 900 K it is still rising at one of those limits."]}, "run_times": {"this_property": ["r²SCAN single point, 2 runs (18 atoms): 11 s (48 k-points) and 30 s (150 k-points) on 4 vCPUs (Intel Xeon 6975P-C).", "r²SCAN single point with band energies (18 atoms, 48 k-points, bands at 71 k-points): 10 s on 16 vCPUs (AMD EPYC).", "r²SCAN single point with band energies, 2 runs (18 atoms, 48 k-points): 12 s (bands at 17 k-points) and 40 s (bands at 46 k-points) on 4 vCPUs (Intel Xeon).", "r²SCAN+SOC single point with band energies, 10 runs (18 atoms, 48 k-points): from 22 s (bands at 8 k-points) to 2.3 min (bands at 83 k-points) on 16 vCPUs, summing to 12 min.", "Gaussian-process model of a hybrid's correction to the bands, 4 runs: 2 to 4 s each on 4 vCPUs (Intel Xeon), summing to 11 s.", "HSE06+SOC single point with band energies, 3 runs (18 atoms, 18 k-points, light settings): from 4.5 min (bands at 12 k-points) to 6.6 min (bands at 18 k-points) on 16 vCPUs (AMD EPYC), summing to 17 min.", "BoltzTraP2, band interpolation and Boltzmann transport, 3 runs (18 atoms, 26 bands): from 42 s (538 irreducible k-points) to 50 s (319 irreducible k-points) on 4 vCPUs (AMD EPYC), summing to 2.4 min.", "BoltzTraP2, band interpolation and search for valleys (18 atoms, 26 bands, 211 irreducible k-points): 4 s on 4 vCPUs (AMD EPYC).", "Together these used 8.1 vCPU-hours."]}}